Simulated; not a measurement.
{"formula": "Ag2ZnIn2S5", "space_group": "Cm", "property": "point defect", "of": {"defect": "interstitial H"}, "method": {"name": "HSE06 supercell at one k-point, with the atoms held where r²SCAN left them after a search in PBEsol, and corrected for its size", "program": "VASP 6.6.1, with our DFT code for the band gap and the permittivities, and pydefect 0.10.1 for the correction", "known_error": "Hydrogen's levels were 0.09 eV from measured ones on average in eight semiconductors."}, "notes": ["Charges from +1 to −1 were calculated, in a supercell of 50 atoms whose images lie 9.9 Å apart. There, at one mean-value k-point, away from Γ, VASP relaxed twelve defect structures with PBEsol, and then, with r²SCAN, the best at each charge that the defect held. A relaxation stops, often at its first step in the second functional, once it is predicted to gain under 4 meV more in the first or 8 meV in the second, and that gain is counted. One that runs out of steps may have up to 50 meV left. The size correction (after Kumagai and Oba) uses a static permittivity of 9.2 to 10.2 by axis.", "Only its likeliest places were calculated, so a lower one may have been missed. Only the nearest neighbours are listed, so longer bonds may be left out.", "A shallow level's depth isn't the hybrid's own, since the model takes its mass and permittivity from the study in r²SCAN.", "The remaining notes are on the crystal's structure and ground state.", "r²SCAN puts Cu's and Ag's filled d levels too high, so such a compound's gap is typically 0.6 to 1.1 eV too narrow, and can close."], "caution": "Some of these results are doubtful; see the notes after them.", "structure": {"cell": {"a": 20.972, "b": 3.984, "c": 5.849, "beta": 106.12}, "sites": [["Ag", "2a", 0, 0, 0], ["Ag", "2a", 0.2118, 0, 0.206], ["Zn", "2a", 0.4117, 0, 0.4127], ["In", "2a", 0.6032, 0, 0.6118], ["In", "2a", 0.8092, 0, 0.8003], ["S", "2a", 0.1066, 0, 0.8678], ["S", "2a", 0.3167, 0, 0.067], ["S", "2a", 0.5033, 0, 0.2746], ["S", "2a", 0.7061, 0, 0.4747], ["S", "2a", 0.903, 0, 0.6209]], "relaxed_in": "r²SCAN", "starting_structure": "a calculated one, made by putting other elements into a structure from the Materials Project or the Crystallography Open Database and relaxing it with the learned potential PET-OMat"}, "values": {"host_band_gap_eV": 1.24, "stable_charges": [1, 0], "transition_levels": [{"charges": "+1/0", "above_valence_band_eV": 1.22, "below_conduction_band_eV": 0.02, "kind": "shallow donor"}]}, "ground_state": {"method": "r²SCAN", "program": "our DFT code", "energy_above_hull_meV_per_atom": 21, "magnetic_order": "none"}, "notes_on_the_results": {"notes": ["VASP then ran HSE06 on three of the defect's structures and on the perfect cell, with the atoms held. Those are the states that were stable in r²SCAN or might become so, and the hybrid hasn't tested any other charge. The valence-band top is the perfect cell's highest level, moved by r²SCAN's step from its k-point to the true top, and the gap of 1.2 eV is HSE06's by our DFT code.", "As the Fermi level rises through the gap, the defect's charge goes from +1 to 0. (+1/0) is shallow: no deeper state of its electron was found, and a hydrogen-like model with a calculated band mass of 0.16 free-electron masses binds it by roughly 0.023 eV. No negative state was found to be stable in the gap (though the crossing (+1/−1) lies only 0.14 eV inside the conduction band).", "Counting from the valence-band top, the study from r²SCAN's energies, in the same gap, has (+1/0) shallow, about 0.023 eV from the conduction-band bottom by a hydrogen-like model.", "At a charge of +1, it has 1 S at 1.39 Å, and one Ag atom has moved 0.8 Å away from it.", "In HSE06 some of the charge is in a band at a charge of 0, so that state is left out.", "These further numbers aren't settled. A state at a charge of 0 isn't counted, since some of the charge is in a band. If it is counted, then by HSE06's own states, at +1, 0 and −1, (+1/0) lies 0.63 eV inside the conduction band. The energy of so spread an electron depends on the cell. At its one k-point, the perfect crystal's lowest empty level lies 0.89 eV above the conduction-band bottom, and the electron gains up to 0.11 eV by exchange with itself."]}, "run_times": {"this_property": ["Our DFT code, r²SCAN single point (10 atoms, 40 k-points): 11 s on 4 vCPUs (Intel Xeon Platinum 8259CL).", "Our DFT code, HSE06 single point (10 atoms, 100 k-points): 4.2 min on 16 vCPUs (AMD EPYC).", "Our DFT code, r²SCAN single point with band energies (10 atoms, 100 k-points, bands at 4 k-points): 17 s on 4 vCPUs (AMD EPYC).", "Our DFT code, r²SCAN DFPT Γ-point phonons, permittivity and Born charges with their ground state (10 atoms, 160 k-points, further k-points of its own for the field's response): 12 min on 4 vCPUs (Intel Xeon Platinum 8124M).", "pydefect, finite-size charge corrections, 14 runs: 2 to 3 s each on 4 vCPUs, summing to 35 s.", "Its runs, timed or not, include those on the perfect crystal, and the semilocal search for the defect's structures."]}}